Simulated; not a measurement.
{"material": "Cd(0001) on ZrO₂(101) (tetragonal zirconia structure)", "family": "metal films on oxides and halides", "design": {"metal": "Cd(0001)", "substrate": "t-ZrO2(101)"}, "interface": "Cd(0001) on ZrO₂(101) (tetragonal zirconia structure)", "metal_structure": "hcp", "model": "A clean film on a clean face, at 0 K. It is strained to a common cell with at least six of its atoms to a layer, and never to a smaller one or a multiple of that, even where the two lattices match, so it usually meets the face at many different sites. The work of adhesion is the work to part them, or twice the metal's surface energy if that is less. The contact angle follows from it by the Young–Dupré equation.", "method": "r²SCAN+rVV10 with PAW at 450 eV, in the DFT code. The learned potential PET-MAD searched for the face's reconstruction and the film's placing, and DFT relaxed the lowest that it found, with the ceramic's lower half held and the film's outer layers rigid. There is no dipole correction. Each material's crystal and surface energy, and an insulator's band edges, were calculated once beforehand, and aren't among this design's timed runs.", "check_against_measurements": {"summary": "The work of adhesion was compared with published wetting, mostly read at second hand (Harding 1970, Ogino 1973, Li 1992, Gladkikh 2015, and others). Nearly all is of liquid drops, whose works were divided by 0.78, the median ratio of the liquids' measured tensions to the calculated surface energies. On 46 pairs, changes were 0.73 J/m² off, against 0.84 for predicting none, but changes of substrate alone were no better than predicting none, and Fe, Co and Ni on silica came out about 1 J/m² too low. So the least change is supported only for a change of metal. A single contact angle, fitted to all pairs, does better, at 0.60. Pairs that reacted in the laboratory were left out, though some are allowed here, such as Ti on MgO. The angle was not scored, and the height and the barrier are unchecked. Three pairs that were found later, on Y₂O₃ and BaTiO₃, were missed by 0.4 to 0.6 J/m², and leave those figures nearly as they are. Only 16 of the listed crystals were compared, so the rest are unchecked, as are films of Sb, Bi and compounds.", "properties": {"work of adhesion": {"bar": "missed, with an error in a change of 0.73 J/m² where at most 0.45 was allowed, and 73% of signs right where 80% were needed", "least_change_taken_as_resolved": "0.8 J/m²"}}, "failed": {"a work of adhesion's change between two substrates": "an error in a change of 0.68 J/m², against a bar of 0.45 and 0.60 for predicting no change"}}, "work_of_adhesion_J_per_m2": 0.53, "work_to_part_J_per_m2": 0.53, "work_to_part_before_sides_relax_J_per_m2": 0.59, "work_to_part_by_PET_MAD_J_per_m2": 0.28, "contact_angle_degrees": 82, "metal_surface_energy_J_per_m2": 0.46, "ceramic_surface_energy_mean_of_both_faces_J_per_m2": 1.48, "first_layer_above_highest_ceramic_atom_angstrom": 2.71, "first_layer_to_nearest_ceramic_atom": {"Cd–O": {"least_angstrom": 2.39, "mean_angstrom": 3.19}, "Cd–Zr": {"least_angstrom": 3.66, "mean_angstrom": 3.9}}, "area_angstrom2": 90.9, "film_principal_strains": [0.0646, -0.0682], "angle_as_laid_between_film_shortest_in_plane_bond_and_face_shortest_repeat_degrees": 33.4, "k_mesh": [4, 2, 1], "electron_barrier_with_HSE06_edges_eV": 1.14, "ceramic_HSE06_gap_on_its_mesh_eV": 5.71, "barrier_range_over_the_middle_atoms_eV": 0.25, "barrier_definition": "The bulk's HSE06 conduction edge, lined up on the electrostatic potential at the slab's middle atoms, less the slab's r²SCAN+rVV10 Fermi level. The range is the span of those atoms' line-ups. That span is between single sites of a thin, relaxed slab, and isn't the mean's error. In 101 test designs the innermost atoms alone moved the mean by at most about 0.25 eV.", "bulk_HSE06_and_r2SCAN_edges_seconds_on_16_CPUs": 43, "structure_relaxed_by_PET_MAD": {"cell_angstrom": [[-6.321, 0.0, 0.0], [0.0, -14.374, 0.0], [0.0, 0.0, 30.203]], "elements": ["O", "O", "O", "O", "O", "O", "O", "O", "Zr", "Zr", "Zr", "Zr", "Zr", "Zr", "Zr", "Zr", "O", "O", "O", "O", "O", "O", "O", "O", "O", "O", "O", "O", "O", "O", "O", "O", "Zr", "Zr", "Zr", "Zr", "Zr", "Zr", "Zr", "Zr", "O", "O", "O", "O", "O", "O", "O", "O", "O", "O", "O", "O", "O", "O", "O", "O", "Zr", "Zr", "Zr", "Zr", "Zr", "Zr", "Zr", "Zr", "O", "O", "O", "O", "O", "O", "O", "O", "Cd", "Cd", "Cd", "Cd", "Cd", "Cd", "Cd", "Cd", "Cd", "Cd", "Cd", "Cd", "Cd", "Cd", "Cd", "Cd", "Cd", "Cd", "Cd", "Cd", "Cd", "Cd", "Cd", "Cd", "Cd", "Cd", "Cd", "Cd", "Cd", "Cd", "Cd", "Cd", "Cd", "Cd", "Cd", "Cd", "Cd", "Cd", "Cd", "Cd", "Cd", "Cd", "Cd", "Cd", "Cd", "Cd", "Cd", "Cd"], "positions_angstrom": [[-1.021, -8.796, 5.5], [-1.021, -5.202, 5.5], [-1.021, -1.609, 5.5], [-1.021, -12.389, 5.5], [-4.515, -10.736, 5.751], [-4.515, -7.143, 5.751], [-4.515, -3.549, 5.751], [-4.515, -14.33, 5.751], [-5.489, -8.908, 6.36], [-5.489, -5.314, 6.36], [-5.489, -1.721, 6.36], [-5.489, -12.501, 6.36], [-2.247, -10.854, 6.455], [-2.247, -7.261, 6.455], [-2.247, -3.668, 6.455], [-2.247, -0.074, 6.455], [-3.082, -8.99, 7.049], [-3.082, -5.397, 7.049], [-3.082, -1.803, 7.049], [-3.082, -12.584, 7.049], [-0.366, -10.671, 7.276], [-0.366, -7.078, 7.276], [-0.366, -3.484, 7.276], [-0.366, -14.265, 7.276], [-5.256, -8.886, 8.438], [-5.256, -5.293, 8.438], [-5.256, -1.7, 8.438], [-5.256, -12.48, 8.438], [-2.499, -10.78, 8.737], [-2.499, -7.187, 8.737], [-2.499, -3.594, 8.737], [-2.499, 0.0, 8.737], [-3.353, -8.984, 9.327], [-3.353, -5.39, 9.327], [-3.353, -1.797, 9.327], [-3.353, -12.577, 9.327], [-0.192, -10.78, 9.327], [-0.192, -7.187, 9.327], [-0.192, -3.594, 9.327], [-0.192, 0.0, 9.327], [-1.061, -8.981, 9.992], [-1.065, -5.374, 10.006], [-1.088, -1.79, 9.994], [-1.061, -12.586, 9.998], [-4.628, -10.662, 10.241], [-4.641, -7.1, 10.242], [-4.627, -3.499, 10.228], [-4.615, -14.258, 10.231], [-3.175, -8.859, 11.428], [-3.213, -5.301, 11.394], [-3.229, -1.701, 11.402], [-3.182, -12.442, 11.408], [-0.456, -10.786, 11.672], [-0.481, -7.174, 11.702], [-0.408, -3.557, 11.695], [-0.391, -0.024, 11.678], [-1.285, -9.032, 12.215], [-1.333, -5.373, 12.223], [-1.364, -1.824, 12.214], [-1.294, -12.659, 12.21], [-4.421, -10.726, 12.305], [-4.445, -7.124, 12.31], [-4.428, -3.551, 12.298], [-4.412, -14.315, 12.299], [-5.357, -8.948, 12.934], [-5.353, -5.352, 12.953], [-5.295, -1.749, 13.04], [-5.339, -12.53, 12.939], [-2.544, -10.636, 13.245], [-2.582, -6.946, 13.265], [-2.528, -3.478, 13.148], [-2.506, -14.26, 13.135], [-5.578, -1.7, 15.575], [-8.73, -1.682, 16.09], [-7.195, -4.114, 16.226], [-5.601, -6.497, 16.161], [-10.334, -4.087, 16.313], [-8.795, -6.516, 15.58], [-7.234, -8.87, 16.403], [-5.6, -11.239, 16.187], [-10.302, -8.874, 16.444], [-8.782, -11.243, 15.563], [-7.185, -13.633, 16.212], [-10.35, -13.671, 16.306], [-7.124, -0.838, 19.056], [-10.313, -0.844, 19.113], [-8.715, -3.214, 18.972], [-7.153, -5.625, 19.085], [-5.566, -3.231, 19.034], [-10.286, -5.626, 19.104], [-8.72, -8.012, 19.076], [-7.151, -10.43, 19.126], [-5.563, -8.015, 19.094], [-10.287, -10.436, 19.152], [-8.716, -12.818, 18.994], [-5.563, -12.81, 19.02], [-5.533, -1.658, 21.917], [-8.693, -1.658, 21.917], [-7.113, -4.054, 21.917], [-5.533, -6.449, 21.917], [-10.274, -4.054, 21.917], [-8.693, -6.449, 21.917], [-7.113, -8.845, 21.917], [-5.533, -11.241, 21.917], [-10.274, -8.845, 21.917], [-8.693, -11.241, 21.917], [-7.113, -13.636, 21.917], [-10.274, -13.636, 21.917], [-7.113, -0.86, 24.703], [-10.274, -0.86, 24.703], [-8.693, -3.255, 24.703], [-7.113, -5.651, 24.703], [-5.533, -3.255, 24.703], [-10.274, -5.651, 24.703], [-8.693, -8.047, 24.703], [-7.113, -10.442, 24.703], [-5.533, -8.047, 24.703], [-10.274, -10.442, 24.703], [-8.693, -12.838, 24.703], [-5.533, -12.838, 24.703]]}, "structure_relaxed_by_DFT": {"cell_angstrom": [[-6.321, 0.0, 0.0], [0.0, -14.374, 0.0], [0.0, 0.0, 30.203]], "elements": ["O", "O", "O", "O", "O", "O", "O", "O", "Zr", "Zr", "Zr", "Zr", "Zr", "Zr", "Zr", "Zr", "O", "O", "O", "O", "O", "O", "O", "O", "O", "O", "O", "O", "O", "O", "O", "O", "Zr", "Zr", "Zr", "Zr", "Zr", "Zr", "Zr", "Zr", "O", "O", "O", "O", "O", "O", "O", "O", "O", "O", "O", "O", "O", "O", "O", "O", "Zr", "Zr", "Zr", "Zr", "Zr", "Zr", "Zr", "Zr", "O", "O", "O", "O", "O", "O", "O", "O", "Cd", "Cd", "Cd", "Cd", "Cd", "Cd", "Cd", "Cd", "Cd", "Cd", "Cd", "Cd", "Cd", "Cd", "Cd", "Cd", "Cd", "Cd", "Cd", "Cd", "Cd", "Cd", "Cd", "Cd", "Cd", "Cd", "Cd", "Cd", "Cd", "Cd", "Cd", "Cd", "Cd", "Cd", "Cd", "Cd", "Cd", "Cd", "Cd", "Cd", "Cd", "Cd", "Cd", "Cd", "Cd", "Cd", "Cd", "Cd"], "positions_angstrom": [[-1.021, -8.796, 5.5], [-1.021, -5.202, 5.5], [-1.021, -1.609, 5.5], [-1.021, -12.389, 5.5], [-4.515, -10.736, 5.751], [-4.515, -7.143, 5.751], [-4.515, -3.549, 5.751], [-4.515, -14.33, 5.751], [-5.489, -8.908, 6.36], [-5.489, -5.314, 6.36], [-5.489, -1.721, 6.36], [-5.489, -12.501, 6.36], [-2.247, -10.854, 6.455], [-2.247, -7.261, 6.455], [-2.247, -3.668, 6.455], [-2.247, -0.074, 6.455], [-3.082, -8.99, 7.049], [-3.082, -5.397, 7.049], [-3.082, -1.803, 7.049], [-3.082, -12.584, 7.049], [-0.366, -10.671, 7.276], [-0.366, -7.078, 7.276], [-0.366, -3.484, 7.276], [-0.366, -14.265, 7.276], [-5.256, -8.886, 8.438], [-5.256, -5.293, 8.438], [-5.256, -1.7, 8.438], [-5.256, -12.48, 8.438], [-2.499, -10.78, 8.737], [-2.499, -7.187, 8.737], [-2.499, -3.594, 8.737], [-2.499, 0.0, 8.737], [-3.353, -8.984, 9.327], [-3.353, -5.39, 9.327], [-3.353, -1.797, 9.327], [-3.353, -12.577, 9.327], [-0.192, -10.78, 9.327], [-0.192, -7.187, 9.327], [-0.192, -3.594, 9.327], [-0.192, 0.0, 9.327], [-1.069, -8.977, 9.936], [-1.073, -5.376, 9.937], [-1.086, -1.788, 9.928], [-1.071, -12.575, 9.933], [-4.622, -10.687, 10.209], [-4.628, -7.116, 10.208], [-4.616, -3.518, 10.204], [-4.612, -14.287, 10.205], [-3.172, -8.892, 11.396], [-3.197, -5.327, 11.372], [-3.204, -1.724, 11.381], [-3.182, -12.48, 11.382], [-0.478, -10.779, 11.63], [-0.492, -7.173, 11.639], [-0.447, -3.566, 11.627], [-0.444, -0.01, 11.624], [-1.288, -9.016, 12.226], [-1.32, -5.383, 12.232], [-1.335, -1.822, 12.229], [-1.304, -12.638, 12.236], [-4.423, -10.733, 12.281], [-4.428, -7.137, 12.283], [-4.41, -3.557, 12.281], [-4.403, -14.32, 12.282], [-5.366, -8.95, 12.852], [-5.362, -5.356, 12.866], [-5.338, -1.76, 12.92], [-5.355, -12.542, 12.857], [-2.552, -10.672, 13.176], [-2.567, -7.018, 13.19], [-2.535, -3.503, 13.112], [-2.528, -14.274, 13.11], [-5.583, -1.66, 15.56], [-8.761, -1.647, 15.918], [-7.203, -4.063, 15.956], [-5.603, -6.452, 15.882], [-10.33, -4.061, 16.135], [-8.782, -6.478, 15.538], [-7.199, -8.833, 16.173], [-5.602, -11.215, 15.924], [-10.329, -8.84, 16.206], [-8.764, -11.208, 15.505], [-7.189, -13.612, 15.952], [-10.33, -13.621, 16.104], [-7.145, -0.892, 18.834], [-10.321, -0.903, 18.89], [-8.714, -3.28, 18.717], [-7.155, -5.686, 18.844], [-5.589, -3.284, 18.752], [-10.309, -5.678, 18.875], [-8.736, -8.071, 18.81], [-7.16, -10.492, 18.848], [-5.577, -8.073, 18.811], [-10.309, -10.495, 18.916], [-8.731, -12.878, 18.768], [-5.582, -12.871, 18.709], [-5.564, -1.651, 21.544], [-8.724, -1.651, 21.544], [-7.144, -4.047, 21.544], [-5.564, -6.443, 21.544], [-10.305, -4.047, 21.544], [-8.724, -6.443, 21.544], [-7.144, -8.838, 21.544], [-5.564, -11.234, 21.544], [-10.305, -8.838, 21.544], [-8.724, -11.234, 21.544], [-7.144, -13.63, 21.544], [-10.305, -13.63, 21.544], [-7.144, -0.853, 24.329], [-10.305, -0.853, 24.329], [-8.724, -3.248, 24.329], [-7.144, -5.644, 24.329], [-5.564, -3.248, 24.329], [-10.305, -5.644, 24.329], [-8.724, -8.04, 24.329], [-7.144, -10.435, 24.329], [-5.564, -8.04, 24.329], [-10.305, -10.435, 24.329], [-8.724, -12.831, 24.329], [-5.564, -12.831, 24.329]]}, "run_times": ["search of a film's placings with PET-MAD (120 atoms): 77 s on 16 vCPUs (AMD EPYC).", "r²SCAN+rVV10 relaxation of a slab, 5 runs (48 to 120 atoms): 42 to 541 s each on 16 vCPUs (AMD EPYC, Intel Xeon).", "r²SCAN+rVV10 levels of a slab (120 atoms): 224 s on 16 vCPUs (AMD EPYC)."]}